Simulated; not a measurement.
{"formula": "Sr2CuF6", "space_group": "I4/mmm", "property": "orbital make-up of the electronic states", "method": {"name": "r²SCAN+U (U = 3 eV on Cu), with Löwdin's projections of the states", "program": "our DFT code", "known_error": "In our tests on eleven compounds of Cr to Ni, VASP's U, which acts on other orbitals than our DFT code's, gave the d states 1 to 9 points more of the valence edge, in one made the lowest empty state another band's, and moved the d states' centre up by up to 0.4 eV and the anion's p down by up to 0.6 in the five where those were compared, while another choice of orbitals often changes a share by 10 to 60% of itself."}, "notes": ["Our DFT code projects the states on free atoms' orbitals, made orthogonal by Löwdin's method, and our own script averages over energy, so counts and shares are approximate.", "A shell's centre is the mean energy of the middle 80% of its filled states, over all its element's atoms, and its marks are the means around their 10% and 90% points. Its count includes its share of the bonds, so a formally empty shell has one too.", "What a shell has below the lowest energy that is counted, as in the 2s bands of N, O and F, is left out, so its count can be short.", "Energies are from the valence-band top, and states are counted down to −12 eV. A shell may have gaps between its marks, so its centre is a mean and needn't be a level. Weight in a distant band can pull a mark far out, and the centre too.", "The U lowers the filled states of the shell that it acts on and raises the empty ones, so these figures depend on its size.", "The shares of the highest filled and the lowest empty state are means over any states that are degenerate with them. Those within 0.3 eV can differ, since a flatter band nearby can outweigh that state.", "The rest of the states lies in shells that aren't named, such as most elements' outer s, or in no orbital, as between the atoms. Most metals' empty p shells aren't projected on, so their neighbours' counts and shares take in part of that weight.", "The empty d shell of Sr is projected on for the shares, and not for the counts.", "The d shell of Sr is wide enough to take in part of the neighbours' states, so its weight in the filled states can be too high.", "The remaining notes are on the crystal's structure and ground state.", "In our tests on five chlorides and bromides, the gap in r²SCAN with a U was up to 1.5 eV too narrow. We have tested no fluoride, whose gap may be several eV too narrow.", "r²SCAN+U can choose the wrong magnetic order, or give one to a crystal that really has none."], "caution": "The crystal's structure or ground state is in some doubt; see the notes after the results.", "values": {"filled_shells": {"Cu 3d": {"electrons_per_atom": 9.1, "centre_eV": -3.58, "lower_mark_eV": -6.1, "upper_mark_eV": -1.5}, "F 2p": {"electrons_per_atom": 5.8, "centre_eV": -3.69, "lower_mark_eV": -5.5, "upper_mark_eV": -2.4}}, "shares_within_0.3_eV_of_the_valence_band_top_percent": {"Cu 3d": 55, "F 2p": 43, "the rest": 1}, "shares_within_0.3_eV_of_the_conduction_band_bottom_percent": {"Cu 3d": 77, "F 2p": 18, "Sr 4d": 1, "the rest": 4}, "shares_of_the_highest_filled_state_percent": {"Cu 3d": 54, "F 2p": 45, "the rest": 1}, "shares_of_the_lowest_empty_state_percent": {"Cu 3d": 76, "F 2p": 17, "the rest": 7}}, "structure": {"cell": {"a": 4.067, "c": 14.589}, "sites": [["Sr", "4e", 0, 0, 0.3449], ["Cu", "2a", 0, 0, 0], ["F", "4c", 0, 0.5, 0], ["F", "4d", 0, 0.5, 0.25], ["F", "4e", 0, 0, 0.1272]], "relaxed_in": "r²SCAN+U (U = 3 eV on Cu)", "starting_structure": "a calculated one from the Open Quantum Materials Database"}, "ground_state": {"method": "r²SCAN+U", "program": "our DFT code", "energy_above_hull_meV_per_atom": 74, "magnetic_order": "antiferromagnetic"}, "notes_on_the_results": {"notes": ["The remaining notes are on the crystal's structure and ground state.", "Another structure of this formula, a measured one (COD 1534087) in space group Cmce, lies 71 meV per atom below the crystal.", "The electrons with a U may settle in several states, and this is the lowest that a search found in this cell."]}, "run_times": {"this_property": ["Our DFT code, r²SCAN+U single point with density of states, 2 runs (18 atoms, 5×5×5 k-mesh, 1,210-point k-mesh for the density of states, spin-polarised): 65 to 82 s each on 16 vCPUs (Intel Xeon).", "Of these, the runs added for the analysis of the shells (methods run: r²SCAN+U) used 17 vCPU-minutes.", "Of these, the runs added for the analysis of the band edges (methods run: r²SCAN+U) used 22 vCPU-minutes.", "A calculation may also rest on runs that weren't added for it."]}}